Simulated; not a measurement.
{"formula": "MgCrO4", "space_group": "C2/m", "property": "effective masses", "method": {"name": "r²SCAN without spin–orbit coupling or phonons, as the bare bands' conductivity masses, averaged over each edge's carriers at 300 K", "program": "The DFT code and BoltzTraP2 26.3.1"}, "notes": ["A carrier's mass is the harmonic mean over directions.", "The distance to the next band is the least at one k-point, among the states within 0.1 eV of the edge.", "The remaining notes are on the crystal's structure and ground state.", "A real form can lie above another if it is made at high pressure or temperature. DFT can also misrank two forms, as r²SCAN puts rutile above anatase, and hcp Co above bcc.", "In a chromate or an alkali metal's vanadate, the gap in r²SCAN can be too wide, as four were by 15 to 23% in our tests."], "caution": "Some of these results are doubtful; see the notes after them.", "structure": {"cell": {"a": 9.92, "b": 9.125, "c": 6.743, "beta": 103.89}, "sites": [["Mg", "4g", 0, 0.1806, 0], ["Mg", "4i", 0.2043, 0, 0.3641], ["Cr", "4h", 0, 0.2551, 0.5], ["Cr", "4i", 0.2754, 0, 0.9108], ["O", "4i", 0.143, 0, 0.0373], ["O", "4i", 0.2135, 0, 0.6667], ["O", "8j", 0.0441, 0.1556, 0.3167], ["O", "8j", 0.133, 0.3533, 0.6038], ["O", "8j", 0.136, 0.3524, 0.0233]], "relaxed_in": "r²SCAN", "starting_structure": "a calculated one from the Materials Project"}, "values": {"electron_mass_mₑ": 6.6, "electron_masses_by_direction_mₑ": {"along b": 3.6, "at 18° from the normal to the bc plane": 9.4, "at 18° from c": 13}, "electron_density_of_states_mass_mₑ": 6.9, "effective_density_of_conduction_states_at_300_K_per_cm3": 4.6e+20, "conduction_bottom_at": "Γ", "distance_to_the_next_conduction_band_eV": 0.01, "hole_mass_mₑ": 6.7, "hole_masses_by_direction_mₑ": {"along b": 3.2, "at 2° from a": 9.7, "at 2° from the normal to the ab plane": 31}, "hole_density_of_states_mass_mₑ": 11, "effective_density_of_valence_states_at_300_K_per_cm3": 8.6e+20, "valence_top_at": "Γ", "distance_to_the_next_valence_band_eV": 0.01}, "ground_state": {"method": "r²SCAN", "program": "dft", "energy_above_hull_meV_per_atom": 14, "magnetic_order": "none"}, "notes_on_the_results": {"notes": ["The remaining notes are on the crystal's structure and ground state.", "The crystal lies 14 meV per atom above another structure of this formula, one from the Materials Project in space group Cmcm."], "on_the_method": {"known_error": "We have no test on bands as narrow as its electrons' and holes', whose masses depend strongly on the functional, and whose real carriers often hop as small polarons."}}, "run_times": {"this_property": ["r²SCAN single point with band energies, 5 runs (24 atoms, 36 k-points): from 8 s (bands at 30 k-points) to 27 s (bands at 320 k-points) on 16 vCPUs (AMD EPYC), summing to 91 s.", "BoltzTraP2, band interpolation and Boltzmann transport (24 atoms, 12 bands, 346 irreducible k-points): 7 s on 4 vCPUs (Intel Xeon).", "Together these used 25 vCPU-minutes."]}}